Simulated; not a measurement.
{"formula": "HfO2", "space_group": "I4_1/amd", "property": "dielectric response", "method": {"name": "r²SCAN perturbation theory, at 0 K", "program": "dft", "known_error": "In our tests against measurements, in r²SCAN, electronic permittivities under 5, in transition metals' compounds, were typically 10% off (4 crystals), and static ones under 20 were 4% off (85, mostly measured at room temperature)."}, "notes": ["The indices and the reflectance, at normal incidence, hold well below the gap and above the vibrations, and the polarisability is by Clausius and Mossotti's relation. A single permittivity is a mean over directions, and the single index and the reflectance follow from the mean electronic permittivity. The principal indices are listed lowest first, and the birefringence is their spread.", "Tensors have x along a and y in the plane of a and b, and a Born tensor is that of the atom at its site's listed position, with a row for each direction of the field.", "The listed frequencies are harmonic, at Γ and transverse, with each degenerate set given once. Stability away from Γ wasn't calculated.", "The values leave out spin–orbit coupling.", "The remaining notes are on the crystal's structure and ground state.", "The gap in r²SCAN is typically 20 to 30% too narrow, by our tests."], "structure": {"origin_choice": 2, "cell": {"a": 3.993, "c": 10.546}, "sites": [["Hf", "4a", 0, 0.75, 0.125], ["O", "8e", 0, 0.25, 0.0771]], "relaxed_in": "r²SCAN", "starting_structure": "a calculated one from the Open Quantum Materials Database"}, "values": {"static_permittivity": 12.7, "electronic_permittivity": 3.87, "ionic_permittivity": 8.84, "refractive_index": 1.97, "principal_refractive_indices": [1.955, 1.974, 1.974], "birefringence": 0.019, "reflectance_below_the_gap": 0.106, "electronic_polarisability_Å3_per_formula_unit": 4.91, "static_permittivity_tensor": [[13.2, 0, 0], [0, 13.2, 0], [0, 0, 11.7]], "electronic_permittivity_tensor": [[3.9, 0, 0], [0, 3.9, 0], [0, 0, 3.82]], "born_charges_e": [{"site": "Hf", "mean": 5.1, "tensor": [[5.19, 0, 0], [0, 5.19, 0], [0, 0, 4.92]]}, {"site": "O", "mean": -2.55, "tensor": [[-1.05, 0, 0], [0, -4.14, 0], [0, 0, -2.46]]}], "infrared_active_frequencies_cm-1": [272, 365, 481], "permittivity_that_each_adds": [2.76, 2.61, 3.47], "other_optical_frequencies_cm-1": [117, 166, 225, 504, 533, 554, 655], "highest_polar_longitudinal_frequency_cm-1": 772}, "measured": ["Measured on HfO2 (phase not stated): electronic permittivity 4 (refractive index squared).", "Measured on HfO2 (phase not stated): electronic permittivity 4 (from refractive index squared).", "Measured on HfO2 (P21/c): highest zone-centre phonon 773 cm⁻¹ (Raman scattering).", "Measured on HfO2 (monoclinic, P21/c): highest zone-centre phonon 774 cm⁻¹ (highest Raman-active mode, Raman spectroscopy).", "Measured on HfO2 (phase not stated): refractive index 1.95 (infrared).", "Measured on HfO2 (phase not stated): refractive index 2.122 (at 589 nm).", "Measured on HfO2 (phase not stated): static permittivity 24.", "Measured on HfO2 (phase not stated): static permittivity 25 (gate dielectric)."], "ground_state": {"method": "r²SCAN", "program": "dft", "energy_above_hull_meV_per_atom": 33, "magnetic_order": "none"}, "notes_on_the_results": {"notes": ["Of the 8.84 that the ions add to the mean permittivity, 3.47 comes from the vibration at 481 cm⁻¹ (kinetic energy 95% O), 2.76 from that at 272 cm⁻¹ (90% O and 10% Hf) and 2.61 from that at 365 cm⁻¹ (85% O and 15% Hf). The polar vibrations' mean frequency, weighted by what each adds and taken over inverse squares, is 351 cm⁻¹.", "The lowest optical vibration's kinetic energy is 89% Hf and 11% O, and the highest one's 99% O.", "The structure's symmetry forbids piezoelectricity.", "The remaining notes are on the crystal's structure and ground state.", "The crystal lies 33 meV per atom above another structure of this formula, a measured one (COD 1528988) in space group P2_1/c."]}, "run_times": {"this_property": ["r²SCAN DFPT Γ-point phonons, permittivity and Born charges with their ground state (6 atoms, 128 k-points, further k-points of its own for the field's response): 34 s on 4 vCPUs (Intel Xeon)."]}}